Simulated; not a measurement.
{"formula": "TlZnScF6", "space_group": "Imma", "property": "Bader charges", "method": {"name": "r²SCAN, with Bader's analysis of the density", "program": "our DFT code", "known_error": "In our tests on over 100 crystals, our DFT code's and VASP's mean charges of an element differed by 0.01 e in the median, and by about 0.3 e at most, in perchlorates, where our DFT code's match a calculation with all the electrons."}, "notes": ["A Bader charge is not an oxidation state: in a salt it's usually smaller, and in an alloy it also counts how the atoms share the space.", "Our own script averages the atoms' charges, and gives any maximum of the density on a bond between two like atoms of a non-metal or metalloid to those atoms.", "The values leave out spin–orbit coupling.", "The remaining notes are on the crystal's structure and ground state.", "The gap of a halide in r²SCAN is typically 25 to 35% too narrow, by our tests.", "With spin–orbit coupling a gap in r²SCAN is usually too narrow, so it needn't be nearer the real one than the gap without."], "values": {"mean_charges_e": {"Tl": 0.9, "Zn": 1.54, "Sc": 2.25, "F": -0.78}, "mean_basin_volumes_Å3": {"Tl": 34.4, "Zn": 8.4, "Sc": 8.1, "F": 15.4}}, "structure": {"cell": {"a": 7.338, "b": 7.644, "c": 10.749}, "sites": [["Tl", "4e", 0, 0.25, 0.5505], ["Zn", "4c", 0.25, 0.25, 0.25], ["Sc", "4a", 0, 0, 0], ["F", "4e", 0, 0.25, 0.3154], ["F", "4e", 0, 0.25, 0.9345], ["F", "16j", 0.2008, 0.0636, 0.1181]], "relaxed_in": "r²SCAN", "starting_structure": "a calculated one from the Alexandria database"}, "ground_state": {"method": "r²SCAN", "program": "our DFT code", "energy_above_hull_meV_per_atom": 27, "magnetic_order": "none"}, "notes_on_the_results": {"notes": ["The basins leave out 5% of the cell, where the density is under 0.001 electrons per bohr³."]}, "run_times": {"this_property": ["Our DFT code, r²SCAN single point with Bader charges (18 atoms, 5×5×5 k-mesh): 42 s on 4 vCPUs (Intel Xeon)."]}}